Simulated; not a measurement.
{"formula": "Na2Ti(PO4)2", "space_group": "P-3", "property": "orbital make-up of the electronic states", "method": {"name": "r²SCAN, with Löwdin's projections of the states", "program": "our DFT code", "known_error": "In our tests on 61 crystals, our DFT code and VASP agreed within 0.05 eV on a centre and 1 point on a share nine times in ten, but another choice of orbitals often changes a share by 10 to 60% of itself, and typically moves a centre by 0.1 eV, or by 0.3 for an early metal's d and 0.7 for a metal's p."}, "notes": ["Our DFT code projects the states on free atoms' orbitals, made orthogonal by Löwdin's method, and our own script averages over energy, so counts and shares are approximate.", "A shell's centre is the mean energy of the middle 80% of its filled states, over all its element's atoms, and its marks are the means around their 10% and 90% points. Its count includes its share of the bonds, so a formally empty shell has one too.", "What a shell has below the lowest energy that is counted, as in the 2s bands of N, O and F, is left out, so its count can be short.", "Energies are from the valence-band top, and states are counted down to −12 eV. A shell may have gaps between its marks, so its centre is a mean and needn't be a level. Weight in a distant band can pull a mark far out, and the centre too.", "The shares of the highest filled and the lowest empty state are means over any states that are degenerate with them. Those within 0.3 eV can differ, since a flatter band nearby can outweigh that state.", "The rest of the states lies in shells that aren't named, such as most elements' outer s, or in no orbital, as between the atoms. Most metals' empty p shells aren't projected on, so their neighbours' counts and shares take in part of that weight.", "The remaining notes are on the crystal's structure and ground state.", "In a wide-gap oxide of Ti, V, Nb, Ta, Mo or W, the gap in r²SCAN is typically 0 to 15% below the measured edge of absorption, by our tests."], "values": {"filled_shells": {"Ti 3d": {"electrons_per_atom": 1.9, "centre_eV": -3.71, "lower_mark_eV": -6.9, "upper_mark_eV": -0.8}, "P 3p": {"electrons_per_atom": 1.0, "centre_eV": -4.79, "lower_mark_eV": -6.0, "upper_mark_eV": -2.1}, "O 2p": {"electrons_per_atom": 5.0, "centre_eV": -2.51, "lower_mark_eV": -6.0, "upper_mark_eV": -0.2}}, "shares_within_0.3_eV_of_the_valence_band_top_percent": {"O 2p": 97, "Ti 3d": 1, "the rest": 1}, "shares_within_0.3_eV_of_the_conduction_band_bottom_percent": {"Ti 3d": 83, "O 2p": 12, "P 3p": 2, "the rest": 3}, "shares_of_the_highest_filled_state_percent": {"O 2p": 98, "the rest": 1}, "shares_of_the_lowest_empty_state_percent": {"Ti 3d": 84, "O 2p": 9, "P 3p": 2, "the rest": 4}}, "structure": {"cell": {"a": 4.867, "c": 8.249}, "sites": [["Na", "2d", "1/3", "2/3", 0.3473], ["Ti", "1a", 0, 0, 0], ["P", "2d", "1/3", "2/3", 0.7985], ["O", "2d", "1/3", "2/3", 0.6163], ["O", "6g", 0.0557, 0.3495, 0.862]], "relaxed_in": "r²SCAN", "starting_structure": "a calculated one, made by putting other elements into a structure from the Materials Project or the Crystallography Open Database and relaxing it with the learned potential PET-OMat"}, "ground_state": {"method": "r²SCAN", "program": "our DFT code", "energy_above_hull_meV_per_atom": 16, "magnetic_order": "none"}, "run_times": {"this_property": ["Our DFT code, r²SCAN single point with density of states (13 atoms, 108 k-points, 1,183-point k-mesh for the density of states): 15 s on 16 vCPUs (Intel Xeon)."]}}